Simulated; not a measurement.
{"formula": "BaAg2GeSe3S", "space_group": "P1", "property": "phonon spectrum", "method": {"name": "harmonic phonons by finite displacements in r²SCAN+rVV10", "program": "The DFT code for the forces and phonopy 4.13 for the dynamical matrices, with our own scripts for the force constants, their interpolation and the sums", "known_error": "In our tests of r²SCAN on insulators without moments, the highest optical frequency at Γ, without any longitudinal shift, was typically 1.3% from the measured one (91 crystals) and the entropy at 298 K 1.2% (62), with nine in ten within about 6 and 4%, but one soft polar mode was 30% too low. Those tests had phonopy's usual interpolation, and not this one, which hasn't been tested against measurement. It's least sure for the softest sound waves, which it can make too stiff or too soft, and so for the displacements, above all in layers, chains or molecules."}, "notes": ["The force constants are from frozen waves at 8 distinct wavevectors, on a superlattice that is at least 12 Å across.", "The LO–TO splitting is from Born charges and ε∞ found by perturbation theory with r²SCAN.", "The optical frequencies at Γ are without the shift of the longitudinal modes.", "The sums over the modes are given whether or not the crystal survives to each temperature, and leave out anharmonicity and thermal expansion.", "An instability between the calculated wavevectors could be missed, as could a weak one to a uniform strain.", "The Debye temperature is that of a Debye spectrum with the same mean frequency, and can lie far from the usual one, which rests on the sound waves.", "Wavevectors q are in the reciprocal axes of the conventional cell.", "The remaining notes are on the crystal's structure and ground state.", "r²SCAN+rVV10 puts Cu's and Ag's filled d levels too high, so such a compound's gap is typically 0.6 to 1.1 eV too narrow, and can close."], "structure": {"cell": {"a": 6.412, "b": 6.456, "c": 6.472, "alpha": 112.32, "beta": 114.46, "gamma": 101.35}, "sites": [["Ag", "1a", 0, 0, 0], ["Ag", "1a", 0.3587, 0.3601, 0.9683], ["Ba", "1a", 0.1812, 0.6716, 0.4926], ["Ge", "1a", 0.6652, 0.178, 0.4909], ["Se", "1a", 0.0225, 0.5324, 0.8766], ["Se", "1a", 0.6435, 0.1465, 0.1062], ["Se", "1a", 0.7098, 0.8253, 0.4944], ["S", "1a", 0.3199, 0.1973, 0.4829]], "relaxed_in": "r²SCAN+rVV10", "starting_structure": "a calculated one from the Open Quantum Materials Database"}, "values": {"has_imaginary_modes": false, "highest_frequency_cm-1": 389, "optical_frequencies_at_gamma_cm-1": [36, 43, 48, 52, 53, 70, 88, 98, 114, 119, 127, 137, 148, 157, 173, 195, 226, 242, 273, 278, 373], "highest_longitudinal_frequency_at_gamma_cm-1": 389, "frequencies_at_zone_boundary_cm-1": {"q = (1/2, 1/2, 0)": [28, 35, 37, 41, 45, 52, 66, 69, 78, 86, 101, 103, 113, 118, 134, 155, 164, 173, 192, 228, 243, 278, 282, 378], "q = (1/2, 1/2, 1/2)": [30, 33, 38, 52, 58, 67, 69, 73, 76, 95, 102, 107, 108, 112, 132, 140, 166, 172, 198, 230, 242, 283, 287, 378], "q = (0, 1/2, 0)": [31, 38, 42, 49, 51, 55, 58, 59, 82, 89, 94, 100, 119, 128, 136, 139, 166, 175, 196, 229, 243, 276, 288, 373], "q = (0, 0, 1/2)": [31, 37, 39, 42, 47, 51, 70, 72, 80, 84, 97, 102, 110, 122, 131, 158, 163, 171, 195, 227, 241, 280, 286, 375], "q = (1/2, 0, 1/2)": [32, 39, 41, 48, 52, 59, 59, 64, 79, 94, 95, 101, 110, 129, 135, 144, 160, 172, 198, 223, 248, 277, 281, 381], "q = (1/2, 0, 0)": [34, 39, 42, 48, 51, 54, 69, 71, 75, 84, 93, 103, 108, 115, 137, 156, 161, 171, 195, 231, 242, 275, 283, 381], "q = (0, 1/2, 1/2)": [34, 38, 42, 47, 51, 52, 69, 71, 74, 84, 89, 103, 108, 122, 134, 156, 168, 175, 194, 223, 248, 281, 287, 373]}, "dispersion_cm-1": {"(ζ, 0, 0)": {"ζ = 0": [0, 0, 0, 36, 43, 49, 52, 54, 70, 88, 100, 119, 120, 127, 140, 148, 157, 176, 198, 228, 243, 273, 282, 384], "ζ = 1/8*": [14, 16, 28, 39, 44, 50, 52, 55, 71, 86, 98, 117, 120, 125, 137, 150, 160, 175, 198, 228, 243, 273, 282, 384], "ζ = 1/4*": [26, 28, 42, 45, 50, 53, 58, 60, 69, 83, 94, 112, 115, 121, 135, 153, 162, 173, 197, 229, 242, 274, 282, 383], "ζ = 3/8*": [32, 35, 43, 49, 51, 57, 63, 68, 75, 83, 90, 106, 112, 115, 136, 156, 162, 171, 196, 230, 242, 275, 283, 382], "ζ = 1/2": [34, 39, 42, 48, 51, 54, 69, 71, 75, 84, 93, 103, 108, 115, 137, 156, 161, 171, 195, 231, 242, 275, 283, 381]}, "(0, ζ, 0)": {"ζ = 0": [0, 0, 0, 36, 43, 49, 52, 53, 78, 90, 101, 115, 123, 127, 137, 148, 157, 182, 198, 226, 243, 274, 289, 374], "ζ = 1/8*": [13, 15, 24, 38, 43, 49, 52, 54, 77, 90, 98, 115, 121, 128, 137, 145, 159, 181, 197, 227, 243, 275, 289, 374], "ζ = 1/4*": [24, 27, 38, 42, 47, 51, 53, 60, 73, 89, 95, 113, 121, 129, 136, 141, 163, 178, 197, 228, 243, 275, 289, 374], "ζ = 3/8*": [30, 35, 42, 46, 51, 52, 56, 65, 77, 87, 93, 106, 120, 129, 136, 140, 165, 176, 196, 229, 243, 276, 288, 374], "ζ = 1/2": [31, 38, 42, 49, 51, 55, 58, 59, 82, 89, 94, 100, 119, 128, 136, 139, 166, 175, 196, 229, 243, 276, 288, 373]}, "(0, 0, ζ)": {"ζ = 0": [0, 0, 0, 36, 44, 48, 52, 55, 75, 88, 99, 118, 122, 129, 138, 148, 157, 173, 196, 226, 249, 274, 290, 374], "ζ = 1/8*": [14, 16, 31, 39, 44, 50, 52, 56, 74, 87, 98, 114, 121, 126, 136, 150, 160, 173, 196, 226, 248, 275, 290, 374], "ζ = 1/4*": [25, 29, 39, 45, 49, 52, 60, 64, 72, 83, 95, 108, 117, 122, 135, 153, 163, 172, 196, 227, 245, 277, 288, 374], "ζ = 3/8*": [32, 36, 38, 42, 47, 52, 68, 74, 77, 83, 93, 104, 111, 122, 133, 156, 163, 171, 195, 227, 242, 279, 287, 375], "ζ = 1/2": [31, 37, 39, 42, 47, 51, 70, 72, 80, 84, 97, 102, 110, 122, 131, 158, 163, 171, 195, 227, 241, 280, 286, 375]}}, "density_of_states": {"bin_width_cm-1": 20, "percent_of_modes": [0, 10, 16, 11, 9, 9, 8, 4, 8, 4, 0, 4, 4, 3, 5, 0, 0, 0, 3, 1]}, "mean_frequency_cm-1": 134, "mean_frequency_by_element_cm-1": {"Ag": 72, "Ba": 80, "Ge": 205, "Se": 139, "S": 226}, "debye_temperature_of_the_mean_frequency_K": 257, "widest_gap_cm-1": 83, "branch_groups": [{"branches": 18, "range_cm-1": [0, 186], "kinetic_energy_percent": {"Se": 38, "Ag": 30, "Ba": 17}}, {"branches": 1, "range_cm-1": [192, 202], "kinetic_energy_percent": {"Se": 52, "Ag": 43}}, {"branches": 1, "range_cm-1": [222, 231], "kinetic_energy_percent": {"Se": 63, "S": 20, "Ge": 14}}, {"branches": 1, "range_cm-1": [240, 249], "kinetic_energy_percent": {"S": 65, "Se": 16, "Ag": 13}}, {"branches": 2, "range_cm-1": [273, 290], "kinetic_energy_percent": {"Ge": 58, "Se": 38}}, {"branches": 1, "range_cm-1": [373, 389], "kinetic_energy_percent": {"S": 71, "Ge": 29}}], "zero_point_energy_meV_per_atom": 24.9, "vibrational_free_energy_meV_per_atom": {"50 K": 23, "100 K": 16, "200 K": -11, "298 K": -50, "600 K": -212, "1000 K": -487}, "vibrational_entropy_J_per_K_mol_atoms": {"50 K": 8.4, "100 K": 18.8, "200 K": 33.1, "298 K": 42.4, "600 K": 59.4, "1000 K": 72.0}, "isochoric_heat_capacity_J_per_K_mol_atoms": {"50 K": 11.6, "100 K": 18.2, "200 K": 22.5, "298 K": 23.8, "600 K": 24.6, "1000 K": 24.8}, "isochoric_specific_heat_at_298_K_J_per_g_K": 0.274, "mean_on_site_force_constant_N_per_m": {"Ag": 52, "Ba": 59, "Ge": 227, "Se": 111, "S": 115}, "rms_displacement_along_one_axis_at_298_K_Å": {"Ag": 0.176, "Ba": 0.118, "Ge": 0.103, "Se": 0.117, "S": 0.119}, "rms_displacement_along_one_axis_at_0_K_Å": {"Ag": 0.055, "Ba": 0.043, "Ge": 0.042, "Se": 0.046, "S": 0.056}, "rms_displacement_by_axis_at_298_K_Å": {"Ag": {"a": 0.175, "b": 0.171, "c": 0.182}, "Ba": {"a": 0.117, "b": 0.123, "c": 0.115}, "Ge": {"a": 0.102, "b": 0.105, "c": 0.103}, "Se": {"a": 0.121, "b": 0.118, "c": 0.118}, "S": {"a": 0.103, "b": 0.126, "c": 0.118}}}, "ground_state": {"method": "r²SCAN+rVV10", "program": "dft", "energy_above_hull_meV_per_atom": 3, "magnetic_order": "none"}, "notes_on_the_results": {"notes": ["For the interpolation, each force constant, apart from the dipoles' part, which is summed by Ewald's method, is shared among its pair's periodic images, with weights that fall as the seventh power of their distance, and the shares are then adjusted to meet Born and Huang's conditions of rotational invariance and zero stress. That leaves the modes at the superlattice's own wavevectors as they were calculated.", "The zone's boundary is listed only where a wave doubles the cell. The softest mode there has 61% of its kinetic energy on Ag and 30% on Se. Ag moves furthest.", "The dispersion's lines are in the reciprocal axes of the conventional cell, and run from Γ up to the wave that doubles the primitive cell. A point with * is interpolated, which is least sure for the lowest branches, and can make a real mode imaginary, or an imaginary one real. At ζ = 0 the longitudinal modes have their shift for that direction."]}, "run_times": {"this_property": ["r²SCAN+rVV10 single point, 226 runs: from 19 s (8 atoms, 384 k-points) to 82 s (16 atoms, 192 k-points) on 16 vCPUs, summing to 2.5 h.", "r²SCAN DFPT permittivity and Born charges with their ground state (8 atoms, 6×6×6 k-mesh, further k-points of its own for the field's response): 3.8 min on 16 vCPUs (AMD EPYC).", "phonopy, phonon spectrum and thermal properties from given force constants (8 atoms): 3 s on 4 vCPUs (Intel Xeon).", "phonopy, phonon spectrum and thermal properties from given force constants (8 atoms): 20 s on 1 vCPU (Intel Xeon).", "phonopy, phonon density of states from given force constants (8 atoms): 8 s on 1 vCPU (Intel Xeon).", "phonopy, phonon dispersion from given force constants (8 atoms): 1 s on 1 vCPU (Intel Xeon).", "Together these used 40 vCPU-hours."]}}